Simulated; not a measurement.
{"formula": "K2LaAcS4", "space_group": "P2/m", "property": "orbital make-up of the electronic states", "method": {"name": "r²SCAN+rVV10, with Löwdin's projections of the states", "program": "our DFT code", "known_error": "In our tests on 61 crystals, our DFT code and VASP agreed within 0.05 eV on a centre and 1 point on a share nine times in ten, but another choice of orbitals often changes a share by 10 to 60% of itself, and typically moves a centre by 0.1 eV, or by 0.3 for an early metal's d and 0.7 for a metal's p."}, "notes": ["Our DFT code projects the states on free atoms' orbitals, made orthogonal by Löwdin's method, and our own script averages over energy, so counts and shares are approximate.", "A shell's centre is the mean energy of the middle 80% of its filled states, over all its element's atoms, and its marks are the means around their 10% and 90% points. Its count includes its share of the bonds, so a formally empty shell has one too.", "Energies are from the valence-band top, and states are counted down to −12 eV, or −17 for K 3p, La 5d, Ac 6d and S 3p. A shell may have gaps between its marks, so its centre is a mean and needn't be a level. Weight in a distant band can pull a mark far out, and the centre too.", "The shares of the highest filled and the lowest empty state are means over any states that are degenerate with them. Those within 0.3 eV can differ, since a flatter band nearby can outweigh that state.", "The rest of the states lies in shells that aren't named, such as most elements' outer s, or in no orbital, as between the atoms. Most metals' empty p shells aren't projected on, so their neighbours' counts and shares take in part of that weight.", "The d shells of La and Ac are wide enough to take in part of the neighbours' states, so their weight in the filled states can be too high.", "The f shell of La is empty in the free atom, so its count is mixed in from other states, and its weight in the filled states depends much on the projection.", "The f shell of Ac is empty in the free atom, so its count is mixed in from other states, and its weight in the filled states depends much on the projection.", "The values leave out spin–orbit coupling.", "The remaining notes are on the crystal's structure and ground state.", "The gap in r²SCAN+rVV10 is typically 20 to 30% too narrow, by our tests."], "structure": {"cell": {"a": 7.521, "b": 4.341, "c": 7.693, "beta": 109.01}, "sites": [["K", "1a", 0, 0, 0], ["K", "1e", 0.5, 0.5, 0], ["La", "1f", 0, 0.5, 0.5], ["Ac", "1g", 0.5, 0, 0.5], ["S", "2m", 0.2313, 0, 0.7131], ["S", "2n", 0.2542, 0.5, 0.2831]], "relaxed_in": "r²SCAN+rVV10", "starting_structure": "a calculated one from the Alexandria database"}, "values": {"filled_shells": {"K 3p": {"electrons_per_atom": 6.0, "centre_eV": -12.34, "lower_mark_eV": -12.5, "upper_mark_eV": -12.2}, "La 5d": {"electrons_per_atom": 1.7, "centre_eV": null, "lower_mark_eV": null, "upper_mark_eV": -0.6}, "La 4f": {"electrons_per_atom": 0.2, "centre_eV": -0.48, "lower_mark_eV": -3.2, "upper_mark_eV": -0.1}, "Ac 6d": {"electrons_per_atom": 1.8, "centre_eV": null, "lower_mark_eV": null, "upper_mark_eV": -0.6}, "Ac 5f": {"electrons_per_atom": 0.5, "centre_eV": -1.62, "lower_mark_eV": -10.0, "upper_mark_eV": -0.1}, "S 3p": {"electrons_per_atom": 4.9, "centre_eV": -0.86, "lower_mark_eV": -1.7, "upper_mark_eV": -0.2}}, "shares_within_0.3_eV_of_the_valence_band_top_percent": {"S 3p": 90, "Ac 5f": 3, "La 4f": 2, "Ac 6d": 1, "La 5d": 1, "the rest": 4}, "shares_within_0.3_eV_of_the_conduction_band_bottom_percent": {"La 5d": 41, "Ac 6d": 32, "S 3p": 8, "La 4f": 2, "Ac 5f": 1, "the rest": 16}, "shares_of_the_highest_filled_state_percent": {"S 3p": 89, "Ac 5f": 5, "La 4f": 4, "the rest": 2}, "shares_of_the_lowest_empty_state_percent": {"La 5d": 47, "Ac 6d": 28, "S 3p": 8, "the rest": 16}}, "ground_state": {"method": "r²SCAN+rVV10", "program": "our DFT code", "energy_above_hull_meV_per_atom": 4, "magnetic_order": "none"}, "notes_on_the_results": {"notes": ["Part of La 5d lies far down, among the s bands, which pull its lower mark down to −10.5 eV, and can pull its centre too, which comes out at −2.22 eV, so neither is given as a value.", "Part of Ac 6d lies far down, among the s bands, which pull its lower mark down to −10.9 eV, and can pull its centre too, which comes out at −2.81 eV, so neither is given as a value.", "The highest energy at which K 3p holds most of the states is −12.11 eV, and the next band begins 1.10 eV above that."]}, "run_times": {"this_property": ["Our DFT code, r²SCAN+rVV10 single point with density of states (8 atoms, 96 k-points, 832-point k-mesh for the density of states): 42 s on 16 vCPUs (Intel Xeon)."]}}